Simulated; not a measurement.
{"formula": "Ge", "crystal": "Ge", "space_group": "Fd-3m", "property": "how much a point defect lowers the lattice thermal conductivity", "of": {"defect": "Nb on Ge's site", "site": "8a (0.125, 0.125, 0.125)", "charge": 1, "unpaired_electrons": 0, "guest's_distance_from_that_site_in_r²SCAN_Å": 2.24, "masses_amu": {"Nb": 92.9, "Ge": 72.6}, "1e20_per_cm3_as_percent_of_the_atoms": 0.23}, "series": ["Defects on Ge's site in Ge, at a charge of +1, as scatterers of heat", "Nb on Ge's site in Ge, at each charge, as a scatterer of heat", "Nb on Ge's site in different crystals, at a charge of +1, as a scatterer of heat"], "method": {"programs": "VASP 6.6.1 for the forces, phono3py 4.13 for three-phonon scattering and the Boltzmann equation, FourPhonon 1.3 for four-phonon scattering, and our own scripts for the sum over the three lowest branches, isotope scattering (by Tamura's formula), relaxations, force constants and T-matrix", "steps": ["The defect's spin and starting structure were taken from a separate search of ours in VASP, among several structures. By that search's energies in r²SCAN, set against HSE06's band edges, this isn't its stable charge at any Fermi level.", "It was relaxed in r²SCAN in supercells of 64 and 216 sites, and from r²SCAN's structure in HSE06 and in PBEsol in 64, each at that method's own lattice constants, in a uniform background charge. Since one k-point can distort a defect in the small supercell, r²SCAN relaxed it there with 4 symmetric ones, and the force that one alone then leaves was taken out of the other two methods' relaxations. Its distances and stretching constants are given for the large supercell in r²SCAN, and for the small one in the other two.", "In each of those, force constants were calculated for the guest and its first neighbours, and for any far-moved or spin-bearing atoms and their neighbours, by moves of ±0.02 Å, with symmetry used for equivalent atoms. In r²SCAN's small supercell that was done for the nearest 20 atoms, out to about the second neighbours, and every method takes the outer ones' part from there. HSE06 and PBEsol take the change from the small supercell to the large one from r²SCAN. Further out, to about 11 Å, the change in the force constants comes from the defect's strain and the pure crystal's third-order constants.", "Each phonon's rate of scattering is the T-matrix's, which holds to all orders for one defect in an endless crystal (after Mingo and others, 2010). It's averaged over the defect's orientations, multiplied by the concentration, and added to the phonon's other rates. A rate that is given for a frequency is a weighted mean over the phonons within about 12% of it, each scaled to it as the fourth power (or within about 20% and as the square, for the pure crystal's). So near a sharp resonance it can be far from the rate at that very frequency. Mass and bonds interfere, so their separate parts don't add up to the whole. A resonance here is a frequency at which one scattering channel's phase shift rises through an odd multiple of π/2, where that channel scatters as strongly as it can. It may be sharp or very broad, and is counted only if the shift goes on by at least 0.1π before it falls back. The shifts are found with the crystal's spectrum smoothed over about 0.2% of its highest frequency, so a resonance that needs a sharper feature of that spectrum, such as a flat band's edge, isn't counted. In 200 tests on coarser grids of frequencies and wavevectors, 96% gave the same result within 3%. In the others the lowest resonance moved by up to 60%, or was found on only one grid.", "The pure crystal was relaxed in each method, at 0 K and with no thermal expansion. HSE06's was relaxed in r²SCAN with the hybrid's change in the forces and stress added, as found in a supercell of 64 atoms.", "Its harmonic force constants come from moving each atom by ±0.02 Å, in r²SCAN in a supercell of 216 atoms. HSE06's and PBEsol's are those, plus the method's own difference from r²SCAN in 64 atoms. Each supercell has one k-point, away from Γ, and a cutoff of 420 eV. The host's Ge has its d shell in the PAW core.", "Its third- and fourth-order constants were fitted to the forces in small, randomly shaken supercells, in r²SCAN and in PBEsol. HSE06 has no fit of its own. It takes r²SCAN's, with the third order multiplied by 1.01, the ratio of the two methods' cubic forces in one shaken supercell.", "The conductivity is the lattice's alone, with three-phonon, four-phonon and natural isotope scattering, and is a mean over directions unless one is named. Relaxation times were summed over a mesh of 29,791 wavevectors, except in the three lowest branches, which our own script summed over 6,000 distinct ones that crowd towards Γ. There the three- and four-phonon rates are interpolated, with the three-phonon ones near Γ calculated on meshes two and four times as fine. For longer waves than were calculated, both are taken to fall as the square of the frequency. What the full solution of the Boltzmann equation adds to the relaxation times' result was taken from a mesh of 9,261 wavevectors, and the tunnelling between branches was added."], "known_error": "This method missed our pass mark against measurements at 300 K. For 11 impurities that give few free carriers, r²SCAN's added thermal resistivity is typically off by a factor of 1.6, either way, where the mark was 1.5. The worst three are off by 2.5 to 3, and the conductivity itself typically by 22%. Of 21 pairs of their samples that differ clearly, 15 are in the right order. A twelfth impurity gave no result. It's much worse for dopants that give free carriers. For five in Si, 3C-SiC and GaN, the measured added resistivity is typically four times r²SCAN's, and can be far more, probably because the carriers' own scattering is left out. So these values aren't those of a crystal with that many free carriers. The change in the force constants is cut off beyond the nearest atoms, in every method alike. Against r²SCAN's own forces for a frozen sound wave, on ten dopants, that put the bonds' part of the scattering off by about 10% in the middle of the acoustic band, and by a typical factor of 1.5 (2.7 at worst) at the lowest frequencies tested, either way. Against published calculations of 12 defects, r²SCAN's added resistivity is within 40% for nine. For three shallow dopants it's about two to four times smaller than theirs, which we haven't explained."}, "results": {"r²SCAN": {"mean_conductivity_at_300_K_without_free_carriers_W_per_m_K": {"pure": 57.9, "1e17 per cm³": 57.8, "1e18 per cm³": 56.7, "1e19 per cm³": 48.7, "1e20 per cm³": 27.1, "1e21 per cm³": 9.88}, "defects_per_cm3_that_lower_it_by": {"a tenth": 5.6e+18, "half": 8.3e+19}, "with_1e20_defects_per_cm3": {"fall_at_300_K_percent": 53, "added_thermal_resistivity_at_300_K_m_K_per_kW": 20, "conductivity_at_300_K_with_part_of_the_scattering_W_per_m_K": {"the change of mass alone": 56.2, "the change of the bonds alone": 27.2}, "other_conductivities_W_per_m_K": {"at 200 K": {"pure": 90.7, "with_defects": 36.9}, "at 400 K": {"pure": 42.4, "with_defects": 21.9}, "at 600 K": {"pure": 27.0, "with_defects": 16.1}, "with boundaries that limit free paths to 20 nm, at 300 K": {"pure": 8.64, "with_defects": 5.14}, "with boundaries that limit free paths to 100 nm, at 300 K": {"pure": 19.9, "with_defects": 8.47}, "with boundaries that limit free paths to 1000 nm, at 300 K": {"pure": 37.5, "with_defects": 14.3}}, "below_which_half_of_the_heat_is_carried_by_relaxation_times_at_300_K": {"frequency_THz": {"pure": 1.7}, "free_path_nm": {"pure": 270}}, "mean_scattering_rates_of_phonons_at_300_K_per_ns": {"0.5 THz": {"by_the_defects": 0.078, "by_their_mass_alone": 0.00086, "by_their_bonds_alone": 0.077, "in_the_pure_crystal": 0.72}, "1 THz": {"by_the_defects": 1.5, "by_their_mass_alone": 0.016, "by_their_bonds_alone": 1.4, "in_the_pure_crystal": 3.2}, "1.5 THz": {"by_the_defects": 21, "by_their_mass_alone": 0.13, "by_their_bonds_alone": 19, "in_the_pure_crystal": 8.7}, "2 THz": {"by_the_defects": 74, "by_their_mass_alone": 1.2, "by_their_bonds_alone": 73, "in_the_pure_crystal": 21}, "3 THz": {"by_the_defects": 150, "by_their_mass_alone": 2.1, "in_the_pure_crystal": 58}, "4 THz": {"by_the_defects": 170, "by_their_mass_alone": 0.81, "by_their_bonds_alone": 190, "in_the_pure_crystal": 55}}}, "lowest_resonance": {"frequency_THz": 1.7}, "the_guest's_neighbours": [{"to": "1 Ge", "distance_Å": 2.53, "stretching_constant_eV_per_Å2": 8.1}, {"to": "2 Ge", "distance_Å": 2.62, "stretching_constant_eV_per_Å2": 5.4}, {"to": "3 Ge", "distance_Å": 2.66, "stretching_constant_eV_per_Å2": 5.1}, {"to": "2 Ge", "distance_Å": 3.05, "stretching_constant_eV_per_Å2": 1.5}, {"to": "1 Ge", "distance_Å": 3.07, "stretching_constant_eV_per_Å2": 1.3}, {"to": "1 Ge", "distance_Å": 4.45, "stretching_constant_eV_per_Å2": 0.3}], "Ge's_neighbours_in_the_pure_crystal": [{"to": "4 Ge", "distance_Å": 2.46, "stretching_constant_eV_per_Å2": 6.8}], "principal_stiffnesses_against_moving_that_atom_alone_eV_per_Å2": {"Nb": [11.0, 13.5, 15.2], "Ge in the pure crystal": [11.7, 11.7, 11.7]}}, "HSE06": {"mean_conductivity_at_300_K_without_free_carriers_W_per_m_K": {"pure": 63.6, "1e17 per cm³": 63.5, "1e18 per cm³": 62.3, "1e19 per cm³": 53.6, "1e20 per cm³": 30.2, "1e21 per cm³": 11.1}, "defects_per_cm3_that_lower_it_by": {"a tenth": 5.6e+18, "half": 8.6e+19}, "with_1e20_defects_per_cm3": {"fall_at_300_K_percent": 52, "added_thermal_resistivity_at_300_K_m_K_per_kW": 17, "conductivity_at_300_K_with_part_of_the_scattering_W_per_m_K": {"the change of mass alone": 61.7, "the change of the bonds alone": 30.4}, "other_conductivities_W_per_m_K": {"at 200 K": {"pure": 99.6, "with_defects": 41.4}, "at 400 K": {"pure": 46.5, "with_defects": 24.3}, "at 600 K": {"pure": 29.7, "with_defects": 17.8}, "with boundaries that limit free paths to 20 nm, at 300 K": {"pure": 8.86, "with_defects": 5.22}, "with boundaries that limit free paths to 100 nm, at 300 K": {"pure": 20.7, "with_defects": 8.73}, "with boundaries that limit free paths to 1000 nm, at 300 K": {"pure": 39.8, "with_defects": 15.2}}, "below_which_half_of_the_heat_is_carried_by_relaxation_times_at_300_K": {"frequency_THz": {"pure": 1.7}, "free_path_nm": {"pure": 320}}, "mean_scattering_rates_of_phonons_at_300_K_per_ns": {"0.5 THz": {"by_the_defects": 0.069, "by_their_mass_alone": 0.00083, "by_their_bonds_alone": 0.068, "in_the_pure_crystal": 0.64}, "1 THz": {"by_the_defects": 1.2, "by_their_mass_alone": 0.016, "by_their_bonds_alone": 1.2, "in_the_pure_crystal": 2.8}, "1.5 THz": {"by_the_defects": 12, "by_their_mass_alone": 0.12, "by_their_bonds_alone": 11, "in_the_pure_crystal": 8.0}, "2 THz": {"by_the_defects": 79, "by_their_mass_alone": 1.1, "by_their_bonds_alone": 78, "in_the_pure_crystal": 18}, "3 THz": {"by_the_defects": 150, "by_their_mass_alone": 2.2, "in_the_pure_crystal": 58}, "4 THz": {"by_the_defects": 170, "by_their_mass_alone": 1.0, "by_their_bonds_alone": 180, "in_the_pure_crystal": 53}}}, "lowest_resonance": {"frequency_THz": 1.8}, "the_guest's_neighbours": [{"to": "1 Ge", "distance_Å": 2.54, "stretching_constant_eV_per_Å2": 8.2}, {"to": "2 Ge", "distance_Å": 2.62, "stretching_constant_eV_per_Å2": 5.5}, {"to": "3 Ge", "distance_Å": 2.65, "stretching_constant_eV_per_Å2": 5.4}, {"to": "2 Ge", "distance_Å": 3.03, "stretching_constant_eV_per_Å2": 1.6}, {"to": "1 Ge", "distance_Å": 3.04, "stretching_constant_eV_per_Å2": 1.4}, {"to": "1 Ge", "distance_Å": 4.46, "stretching_constant_eV_per_Å2": 0.3}], "Ge's_neighbours_in_the_pure_crystal": [{"to": "4 Ge", "distance_Å": 2.46, "stretching_constant_eV_per_Å2": 7.2}], "principal_stiffnesses_against_moving_that_atom_alone_eV_per_Å2": {"Nb": [11.9, 14.3, 16.1], "Ge in the pure crystal": [12.1, 12.1, 12.1]}}, "PBEsol": {"mean_conductivity_at_300_K_without_free_carriers_W_per_m_K": {"pure": 48.4, "1e17 per cm³": 48.2, "1e18 per cm³": 46.2, "1e19 per cm³": 36.4, "1e20 per cm³": 17.0, "1e21 per cm³": 5.46}, "defects_per_cm3_that_lower_it_by": {"a tenth": 2.7e+18, "half": 4.2e+19}, "with_1e20_defects_per_cm3": {"fall_at_300_K_percent": 65, "added_thermal_resistivity_at_300_K_m_K_per_kW": 38, "conductivity_at_300_K_with_part_of_the_scattering_W_per_m_K": {"the change of mass alone": 47.2, "the change of the bonds alone": 17.0}, "other_conductivities_W_per_m_K": {"at 200 K": {"pure": 77.1, "with_defects": 22.0}, "at 400 K": {"pure": 35.0, "with_defects": 14.1}, "at 600 K": {"pure": 21.8, "with_defects": 10.6}, "with boundaries that limit free paths to 20 nm, at 300 K": {"pure": 7.3, "with_defects": 4.25}, "with boundaries that limit free paths to 100 nm, at 300 K": {"pure": 16.0, "with_defects": 6.46}, "with boundaries that limit free paths to 1000 nm, at 300 K": {"pure": 30.3, "with_defects": 9.3}}, "below_which_half_of_the_heat_is_carried_by_relaxation_times_at_300_K": {"frequency_THz": {"pure": 1.4}, "free_path_nm": {"pure": 370}}, "mean_scattering_rates_of_phonons_at_300_K_per_ns": {"0.5 THz": {"by_their_mass_alone": 0.0011, "in_the_pure_crystal": 0.77}, "1 THz": {"by_their_mass_alone": 0.022, "in_the_pure_crystal": 3.5}, "1.5 THz": {"by_the_defects": 57, "by_their_mass_alone": 0.24, "by_their_bonds_alone": 56, "in_the_pure_crystal": 12}, "2 THz": {"by_the_defects": 110, "by_their_mass_alone": 2.0, "by_their_bonds_alone": 110, "in_the_pure_crystal": 34}, "3 THz": {"by_the_defects": 150, "by_their_mass_alone": 2.1, "by_their_bonds_alone": 150, "in_the_pure_crystal": 80}, "4 THz": {"by_the_defects": 220, "by_their_mass_alone": 0.62, "by_their_bonds_alone": 240, "in_the_pure_crystal": 99}}}, "lowest_resonance": {"frequency_THz": 1.0}, "the_guest's_neighbours": [{"to": "1 Ge", "distance_Å": 2.54, "stretching_constant_eV_per_Å2": 7.8}, {"to": "2 Ge", "distance_Å": 2.62, "stretching_constant_eV_per_Å2": 5.8}, {"to": "3 Ge", "distance_Å": 2.64, "stretching_constant_eV_per_Å2": 4.8}, {"to": "2 Ge", "distance_Å": 2.97, "stretching_constant_eV_per_Å2": 1.8}, {"to": "1 Ge", "distance_Å": 2.99, "stretching_constant_eV_per_Å2": 1.6}, {"to": "1 Ge", "distance_Å": 4.45, "stretching_constant_eV_per_Å2": 0.4}], "Ge's_neighbours_in_the_pure_crystal": [{"to": "4 Ge", "distance_Å": 2.47, "stretching_constant_eV_per_Å2": 6.6}], "principal_stiffnesses_against_moving_that_atom_alone_eV_per_Å2": {"Nb": [11.0, 13.4, 14.7], "Ge in the pure crystal": [10.9, 10.9, 10.9]}}}, "structure": {"host": {"cell_in_Å": {"r²SCAN": {"a": 5.68}, "HSE06": {"a": 5.675}, "PBEsol": {"a": 5.701}}, "sites_in_r²SCAN": [["Ge", "8a", 0.125, 0.125, 0.125]], "origin_choice": 2, "starting_structure": "a measured one from the Crystallography Open Database"}, "the_guest's_place_in_r²SCAN_as_fractions_of_the_cell": [0.897, 0.897, 0.35], "nearby_atoms_in_r²SCAN_in_Å_from_the_guest_with_x_along_a_and_y_in_the_plane_of_a_and_b": [["Nb", 0.0, 0.0, 0.0], ["Ge", -1.53, -1.53, -1.31], ["Ge", 2.61, 0.0, 0.04], ["Ge", -0.01, 2.62, 0.04], ["Ge", -1.63, 1.3, 1.64], ["Ge", 0.51, 0.52, -2.56], ["Ge", 1.3, -1.63, 1.64], ["Ge", -0.16, -3.04, 0.18], ["Ge", -3.04, -0.16, 0.18], ["Ge", -0.15, -0.15, 3.06]]}, "notes": {"on all the methods": ["These values are for this defect alone, spread at random, with no clusters or precipitates. The higher concentrations may be far more than the crystal can dissolve.", "A charged defect comes with free carriers or with other defects that balance its charge, and their own scattering is left out, as is any heat that carriers conduct. For a shallow dopant, the free carriers can scatter more than the dopant does.", "In r²SCAN the guest has moved 2.2 Å off the site of the Ge that it replaces, so it isn't a plain substitution, and is more like an interstitial beside a vacancy.", "Spin–orbit coupling is left out.", "In r²SCAN, the added resistivity at 1e20 per cm³ changes by 2.4% without the finest mesh of wavevectors, by relaxation times, and by 1.6% if the second neighbours' own force constants come from the strain alone.", "The pure crystal's band gap closes, or nearly so, at Γ in PBEsol. The supercells' k-points avoid Γ, and have a gap.", "The pure crystal's own force constants and scattering rates were calculated once beforehand, in 178 core-hours, which the runs below leave out.", "VASP prints its BRMIX warning once in a charged cell's first, rough run, since that starts from neutral atoms' density. That one is harmless."], "on r²SCAN": ["Left free, it lost some of the symmetry of r²SCAN's structure in the small supercell, but gained only 3 meV by that. The single k-point lacks that symmetry too and is the likely cause, so it was relaxed again with the symmetry held, and that is the structure used."], "on HSE06": ["Force constants that should be equal differ from their mean by up to 0.42 eV/Å², or 3.4% of a host atom's stiffness, so they are rough."], "on PBEsol": ["An atom beside the defect is held so loosely that it would move by 0.18 Å (root mean square) along its softest direction at 300 K, against 0.09 Å in the pure crystal. Harmonic force constants describe that poorly, so these values are rough.", "Force constants that should be equal differ from their mean by up to 0.40 eV/Å², or 3.6% of a host atom's stiffness, so they are rough.", "Its highest filled level lies only 0.34 eV below the lowest empty one of that spin. The force constants are sensitive to that gap, and phonons may also scatter by exciting the electrons, which is left out.", "Left free, it lost some of the symmetry of r²SCAN's structure in the small supercell, but gained only 2 meV by that. The single k-point lacks that symmetry too and is the likely cause, so it was relaxed again with the symmetry held, and that is the structure used."]}, "run_times": ["r²SCAN relaxation in VASP, 3 runs (64 to 216 atoms): 667 to 1,715 s each on 32 vCPUs (AMD EPYC, Intel Xeon).", "r²SCAN relaxation in VASP (64 atoms): 91 s on 16 vCPUs (AMD EPYC).", "r²SCAN force constants in VASP, 3 runs (64 atoms): 299 to 2,756 s each on 16 vCPUs (AMD EPYC, Intel Xeon).", "the change in the force constants, and the supercell's stability, 8 runs: 1 to 2 s each on 4 vCPUs (AMD EPYC, Intel Xeon).", "r²SCAN force constants in VASP, 13 runs (216 atoms): 933 to 2,743 s each on 32 vCPUs (AMD EPYC, Intel Xeon).", "the T-matrix, and the Boltzmann equation in phono3py, 3 runs: 324 to 446 s each on 16 vCPUs (AMD EPYC, Intel Xeon).", "the scattering's phase shifts, for any resonances, 3 runs: 90 to 108 s each on 16 vCPUs (AMD EPYC).", "HSE06 relaxation in VASP (64 atoms): 525 s on 16 vCPUs (Intel Xeon).", "HSE06 force constants in VASP, 4 runs (64 atoms): 593 to 2,794 s each on 16 vCPUs (AMD EPYC, Intel Xeon).", "PBEsol relaxation in VASP, 2 runs (64 atoms): 181 to 224 s each on 16 vCPUs (AMD EPYC, Intel Xeon).", "PBEsol force constants in VASP, 2 runs (64 atoms): 412 to 894 s each on 16 vCPUs (Intel Xeon)."]}